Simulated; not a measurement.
{"formula": "C26H34N2O4", "space_group": "P1", "property": "Bader charges", "method": {"name": "r²SCAN+rVV10, with Bader's analysis of the density", "program": "our DFT code", "known_error": "In our tests on over 100 crystals, our DFT code's and VASP's mean charges of an element differed by 0.01 e in the median, and by about 0.3 e at most, in perchlorates, where our DFT code's match a calculation with all the electrons."}, "notes": ["Sites are numbered by element in the order of the structure's list, and are given only where an element's atoms differ by 0.05 e or more.", "A Bader charge is not an oxidation state: in a salt it's usually smaller, and in an alloy it also counts how the atoms share the space.", "Our own script averages the atoms' charges, and gives any maximum of the density on a bond between two like atoms of a non-metal or metalloid to those atoms.", "The remaining notes are on the crystal's structure and ground state.", "In a crystal of molecules, the gap in r²SCAN+rVV10 was typically 35 to 45% narrower than by G₀W₀ in our tests."], "values": {"mean_charges_e": {"C": 0.16, "H": 0.04, "O": -0.97, "N": -0.76}, "charges_of_unlike_sites_e": {"C1": -0.04, "C2": -0.03, "C3": -0.05, "C4": 1.53, "C5": -0.02, "C6": 0.33, "C7": 0.42, "C8": -0.05, "C9": 0.05, "C10": -0.05, "C11": 0.04, "C12": -0.02, "C13": -0.02, "C14": 0.03, "C15": -0.06, "C16": 0.05, "C17": 0.42, "C18": 0.34, "C19": -0.05, "C20": 1.53, "C21": -0.03, "C22": -0.05, "C23": -0.03, "C24": -0.05, "C25": -0.04, "C26": -0.05, "H1": 0.02, "H2": 0.08, "H3": 0.1, "H4": 0.04, "H5": 0.01, "H6": 0.03, "H7": 0.11, "H8": 0.02, "H9": 0.06, "H10": 0.01, "H11": -0.01, "H12": 0.0, "H13": 0.0, "H14": 0.08, "H15": 0.0, "H16": 0.06, "H17": 0.0, "H18": 0.01, "H19": 0.01, "H20": 0.06, "H21": 0.11, "H22": 0.0, "H23": 0.02, "H24": 0.04, "H25": 0.11, "H26": 0.05, "H27": 0.07, "H28": 0.01, "H29": 0.01, "H30": 0.02, "H31": 0.05, "H32": 0.01, "H33": 0.02, "H34": 0.04, "O1": -0.7, "O2": -1.23, "O3": -1.24, "O4": -0.7}, "mean_basin_volumes_Å3": {"C": 9.6, "H": 6.7, "O": 13.7, "N": 9.3}}, "structure": {"cell": {"a": 6.178, "b": 8.013, "c": 11.73, "alpha": 98.43, "beta": 94.82, "gamma": 96.66}, "sites": [["C", "1a", 0, 0, 0], ["C", "1a", -0.0009, 0.5571, 0.0017], ["C", "1a", 0.0786, 0.0418, 0.1164], ["C", "1a", 0.0977, 0.2776, 0.7997], ["C", "1a", 0.1145, 0.6983, 0.5633], ["C", "1a", 0.1543, 0.4689, 0.811], ["C", "1a", 0.1841, 0.7747, 0.6871], ["C", "1a", 0.192, 0.5383, 0.3836], ["C", "1a", 0.2051, 0.5579, 0.939], ["C", "1a", 0.2564, 0.6098, 0.4986], ["C", "1a", 0.3882, 0.4865, 0.0047], ["C", "1a", 0.4112, 0.0338, 0.4248], ["C", "1a", 0.4966, 0.6112, 0.1103], ["C", "1a", 0.4882, 0.0772, 0.5539], ["C", "1a", 0.6625, 0.1078, 0.0421], ["C", "1a", 0.6687, 0.2295, 0.5823], ["C", "1a", 0.6979, 0.9808, 0.8381], ["C", "1a", 0.7155, 0.2943, 0.7154], ["C", "1a", 0.7412, 0.1497, 0.1588], ["C", "1a", 0.7707, 0.4856, 0.7311], ["C", "1a", 0.7907, 0.0321, 0.9621], ["C", "1a", 0.8431, 0.6427, 0.3972], ["C", "1a", 0.8786, 0.199, 0.5277], ["C", "1a", 0.9073, 0.714, 0.512], ["C", "1a", 0.9494, 0.1166, 0.196], ["C", "1a", 0.9855, 0.5545, 0.3329], ["H", "1a", 0.0365, 0.6277, 0.0893], ["H", "1a", 0.0995, 0.9428, 0.9373], ["H", "1a", 0.1892, 0.9128, 0.7027], ["H", "1a", 0.2404, 0.0148, 0.1457], ["H", "1a", 0.2657, 0.69, 0.9325], ["H", "1a", 0.3021, 0.4683, 0.3337], ["H", "1a", 0.3035, 0.4881, 0.7677], ["H", "1a", 0.2665, 0.9382, 0.4087], ["H", "1a", 0.3446, 0.7412, 0.7145], ["H", "1a", 0.3213, 0.367, 0.031], ["H", "1a", 0.3681, 0.1475, 0.391], ["H", "1a", 0.3494, 0.1083, 0.6015], ["H", "1a", 0.379, 0.6465, 0.1713], ["H", "1a", 0.4161, 0.5961, 0.5396], ["H", "1a", 0.5123, 0.454, 0.9469], ["H", "1a", 0.5009, 0.1341, 0.0118], ["H", "1a", 0.5374, 0.9839, 0.3746], ["H", "1a", 0.5746, 0.7283, 0.0854], ["H", "1a", 0.5447, 0.9663, 0.5856], ["H", "1a", 0.5396, 0.027, 0.824], ["H", "1a", 0.5645, 0.2697, 0.7562], ["H", "1a", 0.6234, 0.555, 0.1564], ["H", "1a", 0.6024, 0.3347, 0.5469], ["H", "1a", 0.6407, 0.2091, 0.2205], ["H", "1a", 0.6782, 0.8429, 0.812], ["H", "1a", 0.6822, 0.6564, 0.3578], ["H", "1a", 0.7969, 0.7808, 0.5635], ["H", "1a", 0.8455, 0.1748, 0.4337], ["H", "1a", 0.8741, 0.6189, 0.9587], ["H", "1a", 0.9447, 0.0887, 0.5548], ["H", "1a", 0.9355, 0.4971, 0.2437], ["H", "1a", 0.9294, 0.427, 0.0078], ["H", "1a", 1.0038, 0.31, 0.5497], ["H", "1a", 1.0123, 0.1494, 0.2865], ["O", "1a", 0.0271, 0.7241, 0.7647], ["O", "1a", 0.2423, 0.19, 0.8197], ["O", "1a", 0.625, 0.5735, 0.7137], ["O", "1a", 0.8416, 0.0366, 0.7559], ["N", "1a", 0.8841, 0.2137, 0.7725], ["N", "1a", 0.9848, 0.5475, 0.7523]], "relaxed_in": "r²SCAN+rVV10", "starting_structure": "a measured one from the Crystallography Open Database"}, "ground_state": {"method": "r²SCAN+rVV10", "program": "our DFT code", "energy_above_hull_meV_per_atom": 193, "magnetic_order": "none"}, "notes_on_the_results": {"notes": ["The basins leave out 3% of the cell, where the density is under 0.001 electrons per bohr³."]}, "run_times": {"this_property": ["Our DFT code, r²SCAN+rVV10 single point with Bader charges (66 atoms, 80 k-points): 76 s on 16 vCPUs (Intel Xeon)."]}}